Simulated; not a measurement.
{"title": "The binding of Al–Al pairs in Mo", "host": {"structure": "body-centred cubic", "space_group": "Im-3m (229)", "sites_in_the_supercell": 108, "its_shortest_side_Å": 13.4}, "method": "Plane-wave PAW DFT in VASP 6.6.1, at 0 K and with no zero-point energy, in one periodic supercell of the ideal crystal. The learned potential PET-MAD proposed starts, and r²SCAN relaxed them. PBEsol and RPBE are single points on those structures, scaled to each one's own volume, and might themselves prefer others. All three share r²SCAN's corrections for a denser k-mesh and for elastic images. Relaxations were at a fixed lattice, at 420 eV on a 2×2×2 Γ-centred mesh. The pairs' began shaken, and any symmetry that they nearly ended with was then made exact. The guests' values are from final single points at 500 eV, on a 3×3×3 Γ-centred mesh, with Gaussian smearing of 0.2 eV extrapolated to none. The denser mesh is 5×5×5 Γ-centred, with r²SCAN's density held, so VASP warns of its stress and forces, which aren't used. The potential relaxed 16 placings of the pair, and r²SCAN 4 of those: the nearest few, and the potential's lowest. So a lower form, or a bound one further apart, can have been missed. No run with a guest had spin.", "definitions": "A binding energy is the total energy of the two lone guests' cells, less that of the pair's cell and the perfect one, so it's positive where they attract. It's corrected for each cell's elastic energy with its periodic images, by point dipoles in an anisotropic continuum, from r²SCAN's stresses and stiffness in all three methods. Each guest is on the site that r²SCAN found lowest for it alone, of those listed as tried, and may shift in a pair. Only the lowest place of each sort is given, and another, such as a second kind of void, can lie within 0.03 eV. The host lacks only the atoms that the guests replace. No further vacancy, antisite or third guest takes part, and nothing precipitates, though any of those may lie far lower. Spins are collinear, with no spin–orbit coupling. A relaxation volume is that by which the free crystal would swell, and a moment is that in the atom's own sphere. A guest's neighbours are the host's atoms up to 0.35 Å beyond its nearest. A lone guest's offset of under 0.1 Å from its site may only be left from a shaken start.", "lab_check": "Pairs of two substitutional guests narrowly missed one of our marks against measurements. For five first-neighbour pairs of In in Cu and Ag, measured by perturbed angular correlation (tabulated by Baumvol et al., Phys. Rev. B 22, 5115), r²SCAN's mean error is 0.032 eV, or 29% of their mean binding, where the mark was 30%. But its mean error in their differences is 78% of the mean difference, where the mark was 70%. The sign is right in those five, and in five of six others of In in Ag (measured by Sternik and Królas). The sixth, In–Mn, attracts in the lab, while r²SCAN finds next to no binding. No other host, and no non-metal guest, was checked.", "known_errors": "The cell's size is probably the largest error. Going from 108 to 256 atoms moved r²SCAN's binding energy of the closest pair by 0.004 eV (2%) for Al–Al in Cu and 0.005 (10%) for Cu–Cu in Al, but by 0.08 (48%) for Ti–O in Al, whose greatest fell by 0.06 (60%). So one of under about 0.1 eV may be the cell's, even where the methods agree. Relaxing at the coarser settings can leave 0.02 eV, which is 20% of a weak binding of 0.1 eV. In five cases, denser meshes moved r²SCAN's by up to 0.024 eV (at most 14% of a case's largest), and the other two methods', with the shared correction, by up to 0.04 (at most 42%). In two, a higher cutoff with harder datasets moved them by up to 0.008 eV (5%). Those tests moved a lone guest's relaxation volume by up to 1.3 Å³ (20%). A harder search with the same potential, from another seed, found no lower pair in 6 of 6 cases. All these tests were in Al or Cu, but for one of the self-consistent mesh in Mo. Halving the smearing moves a binding energy by 0.005 eV on average (5% of a weak one), and by up to 0.025. No second code has repeated these values.", "host's_volume_per_atom_Å³": {"r²SCAN": 15.7, "PBEsol": 15.36, "RPBE": 16.04}, "lone_guests_in_r²SCAN": {"Al": {"site": "in place of Mo", "neighbours_Å": "8 Mo at 2.76", "off_its_site_Å": 0.0, "Bader_charge": 1.05, "relaxation_volume_Å³": -1.1, "principal_elastic_dipoles_eV": [-1.8, -1.8, -1.8]}}, "pairs": [{"distance_Å": 2.76, "binding_energy_eV": {"r²SCAN": -0.33, "PBEsol": -0.329, "RPBE": -0.325}, "of_which_the_corrections_eV": {"for_images": 0.001, "to_the_densest_mesh": -0.085}, "r²SCAN": {"their_sites'_distance_Å": 2.73, "shared_neighbours": 0, "change_in_relaxation_volume_Å³": 0.3, "host's_largest_move_Å": 0.04, "first Al": {"neighbours_Å": "4 Mo at 2.75, 3 Mo at 2.76", "off_its_site_Å": 0.01, "Bader_charge": 0.99}, "second Al": {"neighbours_Å": "4 Mo at 2.75, 3 Mo at 2.76", "off_its_site_Å": 0.01, "Bader_charge": 0.99}}}, {"distance_Å": 3.15, "binding_energy_eV": {"r²SCAN": -0.237, "PBEsol": -0.197, "RPBE": -0.204}, "of_which_the_corrections_eV": {"for_images": 0.001, "to_the_densest_mesh": -0.067}, "r²SCAN": {"their_sites'_distance_Å": 3.15, "shared_neighbours": 4, "change_in_relaxation_volume_Å³": 0.3, "host's_largest_move_Å": 0.05, "first Al": {"neighbours_Å": "4 Mo at 2.76, 4 Mo at 2.77, 4 Mo at 3.11", "off_its_site_Å": 0.0, "Bader_charge": 1.02}, "second Al": {"neighbours_Å": "4 Mo at 2.76, 4 Mo at 2.77, 4 Mo at 3.11", "off_its_site_Å": 0.0, "Bader_charge": 1.02}}}, {"distance_Å": 4.46, "binding_energy_eV": {"r²SCAN": -0.044, "PBEsol": -0.038, "RPBE": -0.042}, "of_which_the_corrections_eV": {"for_images": 0.001, "to_the_densest_mesh": -0.056}, "r²SCAN": {"their_sites'_distance_Å": 4.46, "shared_neighbours": 2, "change_in_relaxation_volume_Å³": 0.0, "host's_largest_move_Å": 0.06, "first Al": {"neighbours_Å": "8 Mo at 2.76", "off_its_site_Å": 0.0, "Bader_charge": 1.04}, "second Al": {"neighbours_Å": "8 Mo at 2.76", "off_its_site_Å": 0.0, "Bader_charge": 1.04}}}, {"distance_Å": 5.23, "binding_energy_eV": {"r²SCAN": 0.028, "PBEsol": 0.031, "RPBE": 0.023}, "of_which_the_corrections_eV": {"for_images": 0.001, "to_the_densest_mesh": -0.068}, "r²SCAN": {"their_sites'_distance_Å": 5.23, "shared_neighbours": 2, "change_in_relaxation_volume_Å³": 0.0, "host's_largest_move_Å": 0.05, "first Al": {"neighbours_Å": "6 Mo at 2.76, 2 Mo at 2.77, 1 Mo at 3.10", "off_its_site_Å": 0.0, "Bader_charge": 1.04}, "second Al": {"neighbours_Å": "6 Mo at 2.76, 2 Mo at 2.77, 1 Mo at 3.10", "off_its_site_Å": 0.0, "Bader_charge": 1.04}}}], "greatest_binding_energy_of_these_eV": {"r²SCAN": 0.028, "PBEsol": 0.031, "RPBE": 0.023}, "the_methods'_agreement": {"the_closest_form": "repels in r²SCAN, PBEsol and RPBE", "each_method's_lowest_form": "attracts in r²SCAN, PBEsol and RPBE", "methods_that_prefer_another_form_than_r²SCAN's_by_over_0.02_eV": "none"}, "pairing_constant": {"about": "The number of pairs over the product of the lone guests' numbers, all three counted per host atom, in a dilute solution at equilibrium. It's summed over the listed forms that bind, each by its number of orientations, and has no vibrational or magnetic entropy, so it's good only to an order of magnitude at best. It's less sure where a lone guest rattles on its site, as F does in Cu, whose 24 orientations could as well count as one. The guests may not move fast enough to reach it.", "log10_at_100_°C": {"r²SCAN": 1.5, "PBEsol": 1.5, "RPBE": 1.4}, "log10_at_400_°C": {"r²SCAN": 1.3, "PBEsol": 1.3, "RPBE": 1.3}}, "atoms_near_r²SCAN's_lowest_pair_Å": "Al 0.00 0.00 0.00; Al 1.58 1.58 4.73; Mo -0.02 3.17 3.14; Mo 3.17 -0.02 3.14; Mo -1.60 1.59 1.59; Mo 1.59 -1.60 1.59; Mo 3.17 3.17 3.13; Mo -1.59 -1.59 1.59; Mo 1.59 1.59 -1.59; Mo -0.02 -0.02 6.32; Mo 1.59 -1.60 -1.60; Mo -1.60 1.59 -1.60; Mo -0.02 3.17 6.33; Mo 3.17 -0.02 6.33; Mo 3.18 3.18 6.32; Mo -1.60 -1.60 -1.60; Mo 1.59 1.59 1.63; Mo -0.01 -0.01 3.10; Mo 3.11 0.00 0.00; Mo 0.00 3.11 0.00; Mo -1.54 1.58 4.73; Mo 1.58 -1.54 4.73; Mo 0.00 -3.12 0.00; Mo 1.57 4.69 4.73; Mo -3.12 0.00 0.00; Mo 4.69 1.57 4.73; Mo 0.00 0.00 -3.12; Mo 1.58 1.58 7.84", "doubts": ["Some of these results are doubtful; see the notes after them."], "notes_on_the_results": {"doubts": ["At 4.46 and 5.23 Å, the correction to the densest mesh is over half the size of r²SCAN's binding energy, and a denser one could change it again. The methods share that correction, so their agreement doesn't test it."]}, "run_times": ["a reference's energy against its size, by r²SCAN in VASP (1 atoms): 62 s on 32 vCPUs (AMD EPYC).", "a reference's energy against its size, by PBEsol in VASP (1 atoms): 46 s on 32 vCPUs (AMD EPYC).", "a reference's energy against its size, by RPBE in VASP (1 atoms): 48 s on 32 vCPUs (AMD EPYC).", "a relaxation by r²SCAN at the quick settings, in VASP, 6 runs (108 atoms): 2,053 to 6,627 s each on 32 vCPUs (AMD EPYC, Intel Xeon).", "the strained host, for its stiffness, by r²SCAN in VASP, 6 runs (1 atoms): 311 to 1,766 s each on 32 vCPUs (AMD EPYC).", "tests of the perfect cell for a distortion and a moment, by r²SCAN in VASP (108 atoms): 12,443 s on 32 vCPUs (AMD EPYC).", "a single point by r²SCAN at the final settings, and on a denser mesh with its density held, in VASP, 6 runs (108 atoms): 3,235 to 14,285 s each on 32 vCPUs (AMD EPYC, Intel Xeon).", "a search with the learned potential PET-MAD, 2 runs: 30 to 39 s each on 8 vCPUs (AMD EPYC, Intel Xeon).", "a single point by PBEsol at the final settings, in VASP, 6 runs (108 atoms): 824 to 1,914 s each on 32 vCPUs (AMD EPYC, Intel Xeon).", "a single point by RPBE at the final settings, in VASP, 6 runs (108 atoms): 578 to 1,937 s each on 32 vCPUs (AMD EPYC, Intel Xeon)."]}